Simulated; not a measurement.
{"formula": "Ba2InGa7", "space_group": "P-4m2", "property": "optical response and colour of a metal", "method": {"name": "r²SCAN", "program": "dft", "known_error": "In our tests on 21 metals, its reflectance near 633 nm missed the measured one by 4 percentage points in the median, but by 19 to 28 in copper, TiN and AuAl₂, and in an earlier test by 38 in VN."}, "notes": ["The spectrum is that of independent particles, without local fields or spin–orbit coupling. The free electrons' damping isn't calculated, but taken as 0.1 eV. The transitions between bands are smeared by 0.1 eV, and their lifetimes, which would smooth peaks and dips, are left out.", "A reflectance is a flat surface's at normal incidence, and the colour is that of its mirror reflection in daylight. They and ε are means over polarisations. The film is free-standing and has that mean ε, and the sunlight is AM1.5G. The sphere is far smaller than the wavelength, and a value for a range is a mean over photon energy.", "The lowest plasmon is taken as the first energy at which ε₁ rises through zero with an ε₂ under 2, or under 5 if that zero is sharp. The strongest peak of energy loss can lie far higher. Over 8 eV ε₁ often grazes zero, so the plasmon can be many eV wide, and another zero could have counted. Its energy hasn't been tested against measurement."], "values": {"unscreened_plasma_energy_of_free_electrons_eV": 4.07, "least_unscreened_plasma_energy_over_polarisations_eV": 2.66, "polarisation_of_plasmon_and_onset": "across c", "lowest_plasmon_eV": 11.87, "interband_onset_eV": null, "reflectance_percent": {"450 nm": 63, "550 nm": 58, "633 nm": 58, "650 nm": 58}, "permittivity_at_633_nm": {"ε1": 0.29, "ε2": 26}, "interband_ε2": {"0.5 eV": 51, "0.75 eV": 35, "1 eV": 21, "1.25 eV": 25, "1.5 eV": 27, "2 eV": 26, "3 eV": 18, "5 eV": 5.0}, "colour_CIELAB": {"L*": 81, "a*": 1, "b*": -4, "C*": 5}, "sunlight_absorbed_by_an_opaque_piece_percent": 38, "daylight_through_a_10_nm_film_percent": 17, "width_of_hyperbolic_range_eV": 0.0, "absorption_of_a_small_sphere_in_water_um2_per_um3": {"400 to 700 nm": 11, "700 to 1350 nm": 4.7}, "mean_interband_ε2_from_800_to_2500_nm": 30}, "structure": {"cell": {"a": 4.62, "c": 10.901}, "sites": [["Ba", "2g", 0, 0.5, 0.2581], ["In", "1a", 0, 0, 0], ["Ga", "1b", 0.5, 0.5, 0], ["Ga", "1c", 0.5, 0.5, 0.5], ["Ga", "1d", 0, 0, 0.5], ["Ga", "2g", 0, 0.5, 0.624], ["Ga", "2g", 0, 0.5, 0.8613]], "relaxed_in": "r²SCAN", "starting_structure": "a calculated one from the Alexandria database"}, "ground_state": {"method": "r²SCAN", "program": "dft", "energy_above_hull_meV_per_atom": 10, "magnetic_order": "none"}, "notes_on_the_results": {"notes": ["The free electrons' plasma energy is 4.07 eV (4.6 across c and 2.7 along c). The plasmon is given for light polarised across c, where the crystal conducts best. That polarisation's ε₁ first rises through zero at 1.57 eV, but with an ε₂ of 22 that is too damped to count as a plasmon. The lowest zero that is sharp, or has little loss, is the plasmon at 11.87 eV.", "Up to 8 eV, the mean ε₂ of the transitions between bands has a local peak of 28 at 1.8 eV. For light polarised across c, the ε₂ of the transitions between bands is already over 1 at 0.3 eV, the lowest energy that is looked at, so no onset is given. A clear window, in which it stays under 1 just above the plasmon, is looked for only where the plasmon lies under 5 eV.", "At 633 nm, by axis, ε is −1.5 + 25i across c and 3.9 + 30i along c.", "The absorption of a small sphere of it in water has no strong, clear peak between 0.5 and 5 eV, but rises to 93 μm² per μm³ by 5 eV. The sphere's plasmon needs ε₁ near −3.5 and a small ε₂.", "From 0.68 eV to 1.56 eV, ε₁ is negative for one polarisation and positive for another, and that is the widest of several such stretches. But to count as hyperbolic it has to be larger in size than ε₂ in both, and no such range is 0.05 eV wide. Within that stretch it comes nearest at 0.92 eV, where ε is −32 + 32i across c and 18 + 15i along c."]}, "run_times": {"this_property": ["r²SCAN single point with independent-particle optics (10 atoms, 256 k-points, 128-point k-mesh for the optics, 139 bands, k·p interpolation between the k-points): 99 s on 4 vCPUs (AMD EPYC)."]}}